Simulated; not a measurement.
{"formula": "Ba2CaSn6", "space_group": "P-3m1", "property": "optical response and colour of a metal", "method": {"name": "r²SCAN", "program": "dft", "known_error": "In our tests on 21 metals, its reflectance near 633 nm missed the measured one by 4 percentage points in the median, but by 19 to 28 in copper, TiN and AuAl₂, and in an earlier test by 38 in VN."}, "notes": ["The spectrum is that of independent particles, without local fields or spin–orbit coupling. The free electrons' damping isn't calculated, but taken as 0.1 eV. The transitions between bands are smeared by 0.1 eV, and their lifetimes, which would smooth peaks and dips, are left out.", "A reflectance is a flat surface's at normal incidence, and the colour is that of its mirror reflection in daylight. They and ε are means over polarisations. The film is free-standing and has that mean ε, and the sunlight is AM1.5G. The sphere is far smaller than the wavelength, and a value for a range is a mean over photon energy.", "The lowest plasmon is taken as the first energy at which ε₁ rises through zero with an ε₂ under 2, or under 5 if that zero is sharp. The strongest peak of energy loss can lie far higher. Over 8 eV ε₁ often grazes zero, so the plasmon can be many eV wide, and another zero could have counted. Its energy hasn't been tested against measurement."], "values": {"unscreened_plasma_energy_of_free_electrons_eV": 3.91, "least_unscreened_plasma_energy_over_polarisations_eV": 2.02, "polarisation_of_plasmon_and_onset": "across c", "lowest_plasmon_eV": 11.05, "interband_onset_eV": null, "reflectance_percent": {"450 nm": 60, "550 nm": 58, "633 nm": 57, "650 nm": 57}, "permittivity_at_633_nm": {"ε1": 0.14, "ε2": 22}, "interband_ε2": {"0.5 eV": 76, "0.75 eV": 30, "1 eV": 20, "1.25 eV": 18, "1.5 eV": 18, "2 eV": 21, "3 eV": 16, "5 eV": 4.5}, "colour_CIELAB": {"L*": 81, "a*": -1, "b*": -1, "C*": 2}, "sunlight_absorbed_by_an_opaque_piece_percent": 41, "daylight_through_a_10_nm_film_percent": 23, "width_of_hyperbolic_range_eV": 0.19, "absorption_of_a_small_sphere_in_water_um2_per_um3": {"400 to 700 nm": 13, "700 to 1350 nm": 4.8}, "mean_interband_ε2_from_800_to_2500_nm": 27}, "structure": {"cell": {"a": 7.176, "c": 6.512}, "sites": [["Ba", "2d", "1/3", "2/3", 0.1613], ["Ca", "1a", 0, 0, 0], ["Sn", "6i", 0.1866, 0.8134, 0.6503]], "relaxed_in": "r²SCAN", "starting_structure": "a calculated one from the Alexandria database"}, "ground_state": {"method": "r²SCAN", "program": "dft", "energy_above_hull_meV_per_atom": 106, "magnetic_order": "none"}, "notes_on_the_results": {"notes": ["The free electrons' plasma energy is 3.91 eV (4.6 across c and 2.0 along c). The plasmon is given for light polarised across c, where the crystal conducts best. With the transitions between bands, the lowest plasmon lies at 11.05 eV, where that polarisation's ε₁ rises through zero and ε₂, with the free electrons' part, is 0.39.", "Up to 8 eV, the mean ε₂ of the transitions between bands has a local peak of 23 at 1.8 eV. For light polarised across c, the ε₂ of the transitions between bands is already over 1 at 0.3 eV, the lowest energy that is looked at, so no onset is given. A clear window, in which it stays under 1 just above the plasmon, is looked for only where the plasmon lies under 5 eV.", "At 633 nm, by axis, ε is −7.1 + 26i across c and 15 + 15i along c. Depending on the polarisation, it reflects 63% across c and 45% along c, a contrast of 19 points by the unrounded values.", "The absorption of a small sphere of it in water has no strong, clear peak between 0.5 and 5 eV, but rises to 128 μm² per μm³ by 5 eV. The sphere's plasmon needs ε₁ near −3.5 and a small ε₂.", "From 0.71 eV to 0.90 eV the crystal is hyperbolic: ε₁ is negative for one polarisation and positive for another, and in both larger in size than ε₂. The loss matters least at 0.76 eV, where ε is −50 + 44i across c and 12 + 10i along c. Its lower end is set by the positive ε₁, and just beyond it ε is 11 + 11i along c. Its upper end is set by the negative ε₁, and just beyond it ε is −30 + 30i across c."]}, "run_times": {"this_property": ["r²SCAN single point with independent-particle optics (9 atoms, 243 k-points, 151 bands, k·p interpolation between the k-points): 59 s on 4 vCPUs (AMD EPYC)."]}}